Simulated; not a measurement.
{"step": "MoCp2* + H* → Mo(Cp)* + CpH*", "abbreviations": {"CpH": "cyclopentadiene, C5H6", "Cp": "cyclopentadienyl, C5H5"}, "face": "hexagonal MoSi₂(10-11)", "about": "Part of a network of reactions for the thermal atomic layer deposition of MoSi2 on itself. The slab was cut from the crystal at rev-vdW-DF2's lattice (a = 4.612, c = 6.600 Å), and is 6.8 Å thick, with its lowest 45% of atoms held and Si outermost. In rev-vdW-DF2 it had the lowest surface energy, by only 0.7%, of 24 endings of 6 low-index faces that aren't polar, each in its smallest cell, at chemical potentials midway between those of the film's equilibria with its two neighbouring solids. In rev-vdW-DF2's tests of this slab with Cl, CO and an adatom, a finer k-mesh than the energies' moved an energy of adsorption by up to 0.02 eV (1.5%), a wider cell (where the site was the same) by 0.02 eV (1.3%), and more held layers by 0.03 eV (2.0%), where the percentages are of those energies' mean size. The solid MoSi2 of a cycle's reactions is the usual form, against which this one's static energy is +0.028 eV an atom in rev-vdW-DF2. The film is taken to be this form of the crystal, though it may grow in another, or be amorphous.", "method": "Plane-wave PAW DFT in our DFT code. rev-vdW-DF2 made the structures and vibrations, from starts that learned potentials proposed, and r²SCAN+rVV10, optB88-vdW and RPBE are single points on those structures. optB88-vdW is close kin to rev-vdW-DF2, so their agreement shows little, and RPBE has no dispersion, so it binds large fragments too weakly. A star marks what is adsorbed. Each fragment is alone in its cell on a clean face, where a film that grows is crowded and rough. Energies are electronic, with no zero-point energy unless they say so. The slab is Mo30Si70, with its lowest 45 atoms held, in a cell of 1.78 nm² by 25 Å, with a dipole correction. Its k-mesh is 2×2 shifted for structures and 2×2 shifted for energies, which are extrapolated from a Gaussian smearing of 0.2 eV. Each energy had a search for lower electronic states. rev-vdW-DF2's also tested for a magnet, and the other methods have spin only where it found one. Wavenumbers are with the slab held still, so by the reduced mass the stretch of a bond to one of its atoms is too low, by up to about half where that atom is much the lighter. Reactants and products are each at their lowest found, and apart, from runs that aren't among those timed here. Atoms count as bonded within 1.22 times the sum of their covalent radii plus 0.1 Å, and hollows of different stacking aren't told apart.", "search": "The learned potential PET-MAD began 32 scans, and refined the lowest, which it also tried at 24 other places. Another learned potential climbed from 32 copies of the lowest tops. DFT tried 2 of the lowest paths, and a lower one may exist. Moves between sites and conformers are taken to be faster than the step. One calculator jumped between all these structures, which is the likely cause of any warning on its trajectory's energy.", "known_errors": ["Against 15 barriers of small molecules on Ru, Rh, Ir and NiAl, derived from measurements (three are those of functionals that match molecular beams, one of them RPBE), the mean absolute error was 0.41 eV (46% of the mean size) in rev-vdW-DF2, 0.50 (55%) in r²SCAN+rVV10, 0.35 (39%) in optB88-vdW and 0.16 (18%) in RPBE. On average rev-vdW-DF2 put the 7 from the gas 0.56 eV (77%) too low, the 5 splittings on the surface 0.29 eV (31%) too low and the 3 recombinations 0.28 eV (22%) too high. In rev-vdW-DF2, 29 differences between them of over 0.2 eV (0.87 on average) were 58% off, and 86% had the right sign. So rev-vdW-DF2 missed our pass mark (0.2 eV and 25%, with differences under 50% off and 85% right in sign). RPBE met it. Trends between faces are barely tested. No measured case had a halogen, a precursor or a large ligand, or was on Mo or a silicide.", "In all 26 whole reactions that were checked against tabulated enthalpies (of metal halides, carbonyls and RuO₄), all four methods put the way from the gaseous precursor to the film too far uphill, by a mean 1.6 to 1.9 eV a molecule (47% to 57% of the mean size). Their spread doesn't show this error, and how it's shared among the steps is unknown.", "A random 162 steps were searched again on PET-MAD alone, about three times as hard and from another seed. In rev-vdW-DF2 its top was over 0.1 eV lower (about 14% of a typical barrier) in 24, and that much higher in 11. Only 10 of the lower ones were converged saddles that lead to the products, and those were at most 0.5 eV lower.", "As a test of the program alone, VASP made r²SCAN+rVV10 single points on the same structures for 1099 steps of smaller fragments without spin. Its barriers differed from our DFT code's by a mean 0.004 eV (0.6% of their mean size), and by at most 0.03."], "outcome": "On the lowest proposed path DFT couldn't converge this step's saddle, so the barrier is only an estimate, which may be too high or too low. The top is no stationary point: DFT relaxed it with its reacting coordinates held where PET-MAD's path was highest, and with springs on any other bond within the adsorbate that was about to part. ", "reaction_energy_eV": {"rev-vdW-DF2": -0.16, "r²SCAN+rVV10": -0.12, "optB88-vdW": -0.28, "RPBE": -0.94, "range": "0.82 eV, 219% of their mean size (0.16 eV without RPBE)", "signs": "agree"}, "in_rev-vdW-DF2": {"apart": {"MoCp2*": "Mo to 1 Mo and 4 Si; C to 1 Si; C to 1 Mo; C to 1 Mo and 1 Si", "H*": "H to 1 Mo and 1 Si", "Mo(Cp)*": "Mo to 1 Mo and 4 Si", "CpH*": "C to 1 Si (×2)"}, "at_the_top": {"bonds_to_the_slab_Å": {"Mo1–Si(s)": [2.56, 2.56, 2.56, 2.57], "Mo1–Mo(s)": [3.26], "C16–Si(s)": [1.92], "H22–Mo(s)": [1.8], "H22–Si(s)": [1.84]}, "own_bonds_Å": {"Mo1–C2": 2.35, "Mo1–C4": 2.39, "C2–C4": 1.42, "Mo1–C6": 2.39, "C4–C6": 1.42, "Mo1–C8": 2.36, "C6–C8": 1.42, "Mo1–C10": 2.34, "C2–C10": 1.43, "C8–C10": 1.43, "Mo1–C14": 2.35, "C12–C14": 1.47, "C14–C16": 1.55, "C16–C18": 1.52, "C12–C20": 1.37, "C18–C20": 1.45}, "bader_charge_e": -0.67, "bader_charges_e": {"Mo1": 0.76, "C2": -0.14, "C4": -0.12, "C6": -0.1, "C8": -0.13, "C10": -0.14, "C12": -0.04, "C14": -0.2, "C16": -0.6, "C18": -0.13, "C20": -0.05}, "work_function_eV": {"clean": 5.08, "with_it": 4.32}, "d_band_centre_of_the_bonded_atoms_when_clean_eV": -0.18, "largest_move_of_a_slab_atom_Å": 0.72, "wavenumbers_cm-1": "902i 77 91 103 123 149 169 188 203 215 219 278 298 329 334 342 495 577 580 601 663 742 749 771 794 799 815 822 841 858 881 898 920 928 991 996 1000 1008 1020 1048 1057 1073 1081 1111 1117 1147 1235 1249 1273 1348 1353 1361 1411 1418 1478 1647 2817 3001 3010 3091 3114 3119 3127 3139 3142 3164"}}, "notes": ["Whatever has over nine atoms other than H is in a wider cell than the rest. Each energy is taken against its own cell's clean slab."], "doubts": ["Some of these results are doubtful; see the notes after them."], "notes_on_the_results": {"doubts": ["MoCp2* moves an atom of the slab by 0.86 Å, so it doesn't simply lie on the face as that was cut."]}, "run_times": ["a search for a fragment's poses with the learned potential PET-MAD (121 atoms): 1,671 s on 16 vCPUs (AMD EPYC).", "a search for a step's saddles with the learned potential PET-MAD (122 atoms): 3,643 s on 16 vCPUs (Intel Xeon).", "rev-vdW-DF2 search for a saddle and its ends in our DFT code, with the learned potential PET-MAD choosing the steps, 2 runs (122 atoms): 984 to 2,375 s each on 16 vCPUs (AMD EPYC, Intel Xeon).", "rev-vdW-DF2 relaxation of a slab in our DFT code (100 atoms): 159 s on 16 vCPUs (Intel Xeon).", "rev-vdW-DF2 single point on a slab in our DFT code, with a search for lower electronic states, 3 runs (100 to 122 atoms): 22 to 170 s each on 16 vCPUs (AMD EPYC).", "r²SCAN+rVV10 single point on a slab in our DFT code, with a search for lower electronic states, 2 runs (100 to 122 atoms): 117 to 119 s each on 16 vCPUs (AMD EPYC).", "optB88-vdW single point on a slab in our DFT code, with a search for lower electronic states, 2 runs (100 to 122 atoms): 34 to 104 s each on 16 vCPUs (AMD EPYC, Intel Xeon).", "RPBE single point on a slab in our DFT code, with a search for lower electronic states, 2 runs (100 to 122 atoms): 27 to 33 s each on 16 vCPUs (AMD EPYC).", "searches for saddles and their ends with a learned potential, and not DFT (122 atoms): 43 s on one shared H100.", "rev-vdW-DF2 force constants of an adsorbate by finite differences in our DFT code, 4 runs (122 atoms): 719 to 2,512 s each on 16 vCPUs (AMD EPYC, Intel Xeon)."]}